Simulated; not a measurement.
{"formula": "Ba2Nb2O7", "space_group": "Cmc2_1", "property": "refractive index and optical absorption", "method": {"name": "r²SCAN by independent particles, moved to HSE06's gap, without excitons, local fields, phonons or spin–orbit coupling", "program": "dft", "known_error": "In our tests on 54 crystals with direct gaps over 1.2 eV, it missed the refractive index measured below the gap by 3% on average, while Abbe numbers were about a quarter too high, and absorption near the edge was often only half the measured."}, "notes": ["The onsets share the error of HSE06's gap. In our tests on 35 oxides of early transition metals to which it gave over 4 eV, HSE06's gap was always wider than the measured one, mostly an edge of absorption, by 1.0 eV on average.", "The remaining notes are on the crystal's structure and ground state.", "In a wide-gap oxide of Ti, V, Nb, Ta, Mo or W, the gap in r²SCAN is typically 0 to 15% below the measured edge of absorption, by our tests."], "structure": {"cell": {"a": 4.018, "b": 27.274, "c": 6.018}, "sites": [["Ba", "4a", 0, 0.0514, 0], ["Ba", "4a", 0, 0.2008, 0.4281], ["Nb", "4a", 0, 0.3364, 0.4514], ["Nb", "4a", 0, 0.4389, 0.9934], ["O", "4a", 0, 0.0531, 0.5241], ["O", "4a", 0, 0.1528, 0.9835], ["O", "4a", 0, 0.2873, 0.6638], ["O", "4a", 0, 0.2968, 0.2121], ["O", "4a", 0, 0.3906, 0.7827], ["O", "4a", 0, 0.403, 0.2787], ["O", "4a", 0, 0.4942, 0.7898]], "relaxed_in": "r²SCAN", "starting_structure": "a guess, made by putting other elements into another crystal's structure, and relaxing or resizing it with learned potentials"}, "values": {"refractive_index_at_long_wavelengths": 2.08, "electronic_permittivity": 4.32, "refractive_index_at_589_nm": 2.13, "refractive_index_at_589_nm_by_polarisation": {"along a": 2.13, "along b": 2.1, "along c": 2.16}, "birefringence_at_long_wavelengths": 0.053, "birefringence_at_589_nm": 0.057, "abbe_number": 29, "onset_of_direct_absorption_at_1_per_μm_eV": 4.79, "onset_above_band_gap_eV": 0.54, "onset_of_direct_absorption_at_10_per_μm_eV": 4.93, "direct_absorption_at_589_nm_per_μm": 0, "efficiency_of_an_ideal_solar_cell_0.5_μm_thick_by_direct_absorption_percent": 0.0}, "ground_state": {"method": "r²SCAN", "program": "dft", "energy_above_hull_meV_per_atom": 10, "magnetic_order": "none"}, "notes_on_the_results": {"notes": ["Every transition is moved up by 0.99 eV, which makes the least direct gap 4.58 eV, as in HSE06. The band gap in HSE06 is 4.26 eV, and without phonons nothing is absorbed between the two.", "The transition across r²SCAN's least direct gap, at Γ, is forbidden or nearly so: its Kane energy 2|p|²/m is under 0.01 eV. The first transition at that point whose mean Kane energy is 1 eV or more lies 0.52 eV higher.", "Some polarisation reaches 1 per μm at 4.78 eV, and at 4.93 eV all of them do, a spread of 0.15 eV. By axis, it is first reached at 4.79 eV along a, 4.93 eV along b and 4.78 eV along c.", "Up to 12 eV, the mean ε₂, smoothed, has peaks of 8.0 at 6.5 eV and 4.6 at 9.5 eV."]}, "run_times": {"this_property": ["HSE06 single point (22 atoms, 36 k-points): 72 s on 16 vCPUs (AMD EPYC).", "r²SCAN single point with independent-particle optics, 2 runs (22 atoms, 60 k-points): 80 s (1 k-point for the optics, 80 empty bands) and 21 min (110 empty bands) on 4 vCPUs (Intel Xeon).", "Together these used 1.8 vCPU-hours."]}}